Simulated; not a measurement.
{"formula": "HoIrSi3", "space_group": "I4mm", "property": "Mössbauer parameters", "of": {"nucleus": "193Ir"}, "method": {"name": "r²SCAN", "program": "our DFT code", "known_error": "These runs use's own PAW data, which differ from the ground state's."}, "notes": ["Spin–orbit coupling is left out, which can move the gradients at and beside Ir. In our tests it moved some heavy elements' by next to nothing, and Bi's in Bi₂Se₃ by over half.", "The remaining notes are on the crystal's structure and ground state.", "Ho is calculated as trivalent, with its 4f electrons held in the core, so their moment and levels are left out. Its PAW file is pslibrary's, regenerated with an added f projector that was set by agreement with VASP.", "The ground state's values with spin–orbit coupling are our DFT code's without it, plus the changes that VASP finds in r²SCAN, since our DFT code can't add it with our PAW files that hold 4f electrons in the core."], "structure": {"cell": {"a": 4.156, "c": 9.771}, "sites": [["Ho", "2a", 0, 0, 0], ["Ir", "2a", 0, 0, 0.3451], ["Si", "2a", 0, 0, 0.5821], ["Si", "4b", 0, 0.5, 0.232]], "relaxed_in": "r²SCAN", "starting_structure": "a calculated one from the Materials Project"}, "values": {"sites": {"Ir": {"isomer_shift_mm_per_s": 0.83, "quadrupole_splitting_mm_per_s": -1.46, "Vzz_1e21_V_per_m2": -9.5, "asymmetry": 0, "Vzz_axis": "along c (towards a neighbouring Si)"}}}, "ground_state": {"method": "r²SCAN", "program": "our DFT code", "energy_above_hull_meV_per_atom": 15, "magnetic_order_without_4f_moments": "none"}, "notes_on_the_results": {"notes": ["The parameters are for atoms at rest. Velocities are for the γ ray of 73 keV. The splitting has the sign of eQVzz, for the ground level's tabulated quadrupole moment Q of +751 mb (Stone, IAEA, INDC(NDS)-0833, 2021).", "By Löwdin's projections in our DFT code, Ir's d orbitals hold 8.14 electrons, and dxy + dx²−y² − (dxz + dyz)/2 − dz² is −0.03, with z along the axis of Vzz. These counts move charge from anions to cations, so they compare only between sites with like neighbours, and to about 0.03 electron. A positive imbalance makes Vzz more positive, but uneven p orbitals, which aren't counted, often outweigh it.", "The isomer shift is against Ir metal, from the density at the nucleus by a straight line that is fitted to the measured shifts of 7 sites. So few sites make the known error itself unsure, and five of them are complex ions, which we calculated in salts of our own choice. Any hyperfine field from the 4f moments of Ho is left out."]}, "run_times": {"this_property": ["Our DFT code, r²SCAN single point with electric field gradients (5 atoms, 4,800 k-points): 23 s on 4 vCPUs (Intel Xeon).", "Our DFT code, r²SCAN single point with electric field gradients on a coarser k-mesh as a check (5 atoms, 2,025 k-points): 34 s on 4 vCPUs (Intel Xeon).", "Our DFT code, r²SCAN single point (5 atoms, 1,125 k-points): 15 s on 4 vCPUs (AMD EPYC).", "Together these used 4.8 vCPU-minutes."]}}